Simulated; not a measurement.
{"formula": "HfTi2Ni4Sb4", "space_group": "I-42m", "property": "refractive index and optical absorption", "method": {"name": "r²SCAN by independent particles, moved to HSE06's gap, without excitons, local fields, phonons or spin–orbit coupling", "program": "dft", "known_error": "In our tests on 54 crystals with direct gaps over 1.2 eV, it missed the refractive index measured below the gap by 3% on average, while Abbe numbers were about a quarter too high, and absorption near the edge was often only half the measured."}, "notes": ["If p, d or f levels of Sb form a band edge, spin–orbit coupling mixes them, which can brighten a weak or forbidden transition, though not one that parity forbids.", "The onsets share the error of HSE06's gap. In our tests on eight compounds of Cr, Fe, Co or Ni without moments, HSE06's gap was always wider than the measured one, by 0.5 to 2.3 eV, about as much as it lay above plain r²SCAN's.", "Coordinates of k are in the reciprocal axes of the conventional cell."], "caution": "The crystal's structure or ground state is in some doubt; see the notes after the results.", "values": {"refractive_index_at_long_wavelengths": 4.23, "electronic_permittivity": 17.9, "refractive_index_at_589_nm": 5.01, "refractive_index_at_589_nm_by_polarisation": {"across c": 5.11, "along c": 4.8}, "birefringence_at_long_wavelengths": 0.021, "birefringence_at_589_nm": 0.307, "abbe_number": null, "onset_of_direct_absorption_at_1_per_μm_eV": 1.47, "onset_above_band_gap_eV": 0.57, "onset_of_direct_absorption_at_10_per_μm_eV": 1.69, "direct_absorption_at_589_nm_per_μm": 57, "efficiency_of_an_ideal_solar_cell_0.5_μm_thick_by_direct_absorption_percent": 16.8}, "structure": {"cell": {"a": 5.94, "c": 11.722}, "sites": [["Hf", "2a", 0, 0, 0], ["Ti", "4d", 0, 0.5, 0.25], ["Ni", "8i", 0.2403, 0.2403, 0.1323], ["Sb", "4c", 0, 0.5, 0], ["Sb", "4e", 0, 0, 0.263]], "relaxed_in": "r²SCAN", "starting_structure": "a calculated one from the Open Quantum Materials Database"}, "ground_state": {"method": "r²SCAN", "program": "dft", "energy_above_hull_meV_per_atom": 6, "magnetic_order": "none"}, "notes_on_the_results": {"notes": ["Every transition is moved up by 0.29 eV, which makes the least direct gap 1.41 eV, as in HSE06. The band gap in HSE06 is 0.90 eV, and without phonons nothing is absorbed between the two.", "The transition across r²SCAN's least direct gap, at a point near k = (0.33, 0, 0.89), is forbidden or nearly so: its Kane energy 2|p|²/m is under 0.01 eV. The first transition at that point whose mean Kane energy is 1 eV or more lies 0.73 eV higher.", "The polarisations' onsets lie close together: their spread, from where one reaches 1 per μm to where all do, is 0.01 eV.", "Up to 8 eV, the mean ε₂, smoothed, has a peak of 28 at 2.0 eV.", "Light of 589 nm lies above the direct gap, so the index there is the real part of a complex one, which we haven't tested and which can change fast with the wavelength. The mean index doesn't rise from 656 nm to 486, where it is 6.12 and 3.80, so it has no Abbe number.", "Sunlight (AM1.5G) offers 52.1 mA/cm² above the band gap of 0.90 eV, of which a film 500 nm thick on a mirror, with no reflection at its front, absorbs 30.4 by direct transitions. With only the radiative loss of a perfect absorber with that gap, a film's efficiency would be 16.8%. With so indirect a gap a real film also absorbs with a phonon's help, as silicon does, and could be far more efficient.", "The remaining notes are on the crystal's structure and ground state.", "Without spin–orbit coupling, a narrow gap in r²SCAN of a compound of Sb, Te, Hg or Tl can be too wide as well as too narrow."]}, "run_times": {"this_property": ["HSE06 single point with band energies (11 atoms, 75 k-points, bands at 8 k-points): 75 s on 16 vCPUs (AMD EPYC).", "r²SCAN single point with independent-particle optics, 2 runs (11 atoms, 147 k-points): 30 s (1 k-point for the optics, 51 empty bands) and 8.2 min (76 empty bands) on 4 vCPUs (AMD EPYC).", "Together these used 55 vCPU-minutes."]}}